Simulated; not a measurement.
{"material": "amorphous SiO₂/largely crystalline HfO₂ with an oxide layer of 75% Ce and 25% Dy", "family": "dipole layers between amorphous silica and largely crystalline hafnia", "design": {"dopant": "Ce", "codopant": "Dy", "share": 25}, "added_cations_1e14_per_cm2": {"Ce": 5.44, "Dy": 1.81}, "method": "Learned potentials made this structure. NEP89 quenched the two films, and PET-MAD relaxed them, and then, with every mass set to 25 u, melted the middle of the stack at 5000 K, held it at 3200 K for 4.5 ps, cooled it to 1400 K in 9 ps and then to 100 K, and relaxed it. r²SCAN in our DFT code at 500 eV (PAW, Γ point, dipole correction) then relaxed it for up to 12 steps, towards 0.12 eV/Å. Atoms tagged 0 stayed where the potentials put them, and those tagged 2 moved as one body. The undoped stacks' and crystalline oxides' values were calculated beforehand in our DFT code, with the same PAW files. A threshold shift is the vacuum step of a blank, which is the same stack with a layer of HfO₂, less this stack's. The learned potential is poor for open 4f shells, so it melted Y in place of Dy, and only the DFT relaxation tells the two apart. There Dy is trivalent, with its 4f electrons held in the core, so their levels are left out of the gap.", "check_against_measurements": "This method missed its check: for six elements, differences between mean shifts were 0.32 V off, where 0.25 was allowed and predicting no change gives 0.44. That supports a large change's direction, and not its size. The other quantities are unchecked. No measured shift was compared for Ce. Measured with Dy alone, in other stacks: about −0.25 V from a 1 nm cap, of which an unknown share reached the interface (Van Elshocht et al., Journal of Vacuum Science and Technology B 27, 209, 2009).", "limits": "There is no silicon channel, gate metal or fixed charge, and the layer was put at the interface by hand. The potentials have no explicit long-range electrostatics. PET-MAD's energies favour large dipoles more than r²SCAN's do, so it probably exaggerates differences between layers. The slab's free faces can set its gap. The melt's height is fixed by an assumed volume for each oxide, which the added thickness mostly repeats.", "note": "This is one small glass. Its step scatters from glass to glass by 0.6 to 1.2 V, depending on the layer, so only the mean of many is a prediction. A state's shares are as our DFT code divides it among the atoms, and another division would give other shares.", "caution": "Some of these results are doubtful; see the notes after them.", "zero_of_the_shifts": "The blank only adds HfO₂ to HfO₂, which should shift nothing, yet its vacuum step lies 0.26 ± 0.05 V from that of the stack with no layer, for an unknown cause. So the zero of these shifts is unsure by about that much, and those from the blank were mostly more negative than the measured ones.", "threshold_shift_of_all_cells_V": {"mean": -0.391, "standard_error": 0.057, "cells": 126, "mean_from_the_stack_with_no_layer": -0.13}, "r2SCAN": {"vacuum_step_hafnia_less_silica_eV": -0.95, "slab_gap_eV": 0.975, "highest_filled_state_shares": {"O": 0.94, "Si": 0.0, "Hf": 0.04, "Ce": 0.02, "Dy": 0.0}, "lowest_empty_state_shares": {"O": 0.04, "Si": 0.0, "Hf": 0.0, "Ce": 0.96, "Dy": 0.0}, "threshold_shift_V": -0.905, "largest_force_left_eV_per_angstrom": 0.511, "dopants": {"Ce": {"effective_coordination_number": 4.83, "oxygen_bond_angstrom": 2.231, "share_of_its_oxygens_on_Si": 0.3, "share_of_its_oxygens_on_Hf": 0.73}, "Dy": {"effective_coordination_number": 5.68, "oxygen_bond_angstrom": 2.311, "share_of_its_oxygens_on_Si": 0.64, "share_of_its_oxygens_on_Hf": 0.45}}, "Si_O_Si_bridges": 40, "oxygens_on_one_Si": 17, "O_O_bonds": 0}, "structure_from_the_learned_potentials": {"cell_angstrom": [10.5, 10.5, 29.0], "elements": "O O O O O O O O O O Si O O Si O Si O Si Si Si O O Si O Si Si O O O O O O O O O Si Si Si Si O O O O Si Si Si Si O O O O O O Si O Si Si Si O Si Si O O O Si O O O O O O O Hf O O Hf O O O Hf Hf O Hf O Hf Hf Hf Hf O Hf O O Hf O O O Hf Hf Hf O O O O O O O O O O O O Hf Hf O Hf Hf O O O Hf O O Hf O O O O O Hf O O O O O O Hf O O Hf O O O O Hf O Ce Ce Ce O O Dy O Ce O Dy O Ce O O O O O O Ce O O O", "tags": "00000010100110011001011100111000000101111111001101010010101110101011111111121122221111221121212211222221111222121122121111112121212212212211222211111111111111111111111", "positions_angstrom": [[5.554, 1.892, 6.016], [6.562, 4.452, 5.508], [10.26, 9.547, 7.454], [0.335, 1.472, 8.572], [4.855, 10.169, 7.381], [3.696, 0.195, 5.04], [2.402, 7.599, 14.195], [0.95, 10.071, 5.127], [1.896, 1.05, 11.963], [6.982, 8.707, 7.482], [5.445, 3.518, 6.31], [4.548, 7.394, 10.992], [6.816, 0.991, 11.06], [2.313, 3.588, 5.944], [0.058, 5.784, 7.719], [4.77, 6.587, 9.578], [5.539, 8.996, 12.741], [0.138, 5.9, 6.105], [1.889, 1.726, 8.176], [4.984, 8.966, 11.231], [4.656, 7.613, 8.286], [1.312, 4.47, 9.788], [1.4, 8.533, 14.994], [7.648, 3.481, 9.38], [2.177, 0.62, 5.5], [10.296, 10.442, 8.782], [9.408, 4.979, 10.138], [3.719, 10.018, 10.966], [0.627, 7.014, 9.877], [8.821, 9.131, 5.423], [3.919, 3.954, 5.853], [5.776, 3.847, 7.9], [0.394, 7.495, 5.755], [2.238, 0.575, 7.109], [6.264, 9.827, 5.24], [8.403, 0.711, 10.957], [7.304, 8.705, 5.868], [2.011, 10.208, 11.107], [0.186, 5.544, 9.31], [0.069, 9.101, 14.181], [8.871, 10.489, 9.532], [6.186, 5.803, 9.677], [5.843, 9.281, 9.838], [2.562, 4.915, 10.7], [7.601, 5.665, 5.95], [6.919, 4.729, 8.704], [4.57, 2.467, 14.516], [3.045, 2.112, 14.942], [7.612, 5.646, 7.573], [3.604, 5.487, 9.59], [9.173, 5.46, 5.504], [1.762, 8.742, 11.792], [2.057, 3.175, 7.492], [10.387, 9.056, 5.911], [8.139, 8.338, 13.457], [5.102, 0.3, 5.896], [6.168, 0.57, 16.469], [5.566, 8.991, 8.246], [3.169, 3.814, 11.697], [9.546, 8.891, 12.948], [8.576, 3.64, 10.711], [7.103, 7.134, 5.414], [2.311, 4.792, 14.569], [1.957, 2.213, 5.078], [1.036, 7.367, 11.413], [1.336, 4.87, 5.594], [4.935, 4.055, 14.58], [2.085, 6.13, 11.76], [2.93, 1.565, 18.239], [1.048, 9.972, 9.789], [3.032, 1.716, 9.374], [9.2, 2.172, 11.008], [2.432, 5.507, 16.424], [7.773, 0.415, 16.494], [4.764, 1.687, 20.29], [1.273, 7.28, 22.428], [4.727, 6.899, 20.191], [3.441, 4.159, 17.444], [8.273, 5.914, 23.903], [10.023, 4.615, 23.532], [4.775, 2.031, 22.43], [4.775, 5.911, 23.9], [6.165, 5.443, 19.698], [4.785, 1.919, 12.99], [9.589, 3.557, 16.446], [6.251, 0.162, 19.815], [6.521, 9.864, 23.53], [6.526, 4.618, 23.53], [5.632, 1.797, 15.559], [4.516, 2.864, 18.585], [6.522, 8.391, 22.138], [1.283, 1.803, 20.365], [1.272, 2.029, 22.432], [1.438, 7.196, 20.328], [1.272, 8.72, 23.953], [8.271, 0.662, 23.907], [8.477, 9.425, 17.698], [10.07, 0.918, 19.658], [10.021, 9.865, 23.53], [3.024, 3.14, 22.146], [10.023, 3.141, 22.144], [8.27, 8.72, 23.95], [4.776, 3.471, 23.957], [2.66, 6.774, 18.199], [2.792, 9.44, 18.168], [4.424, 4.321, 20.004], [10.391, 10.325, 17.793], [4.77, 0.662, 23.902], [10.023, 8.391, 22.14], [3.023, 8.392, 22.14], [8.512, 5.117, 17.381], [8.272, 7.279, 22.425], [2.814, 5.654, 19.9], [7.994, 3.984, 15.174], [4.772, 7.279, 22.426], [3.024, 4.615, 23.532], [6.56, 9.1, 18.455], [1.274, 5.91, 23.901], [5.718, 1.078, 17.994], [9.541, 6.667, 16.655], [6.244, 6.482, 14.3], [1.24, 4.494, 19.82], [1.132, 8.327, 18.667], [9.977, 2.489, 18.104], [8.274, 3.472, 23.957], [8.338, 10.278, 19.602], [10.02, 5.862, 21.945], [8.59, 2.278, 20.348], [8.273, 2.028, 22.432], [4.58, 9.628, 19.993], [1.272, 3.469, 23.96], [3.015, 0.613, 21.946], [8.128, 5.582, 20.071], [3.023, 5.864, 21.946], [10.019, 0.613, 21.947], [2.847, 0.304, 19.856], [4.772, 8.719, 23.954], [6.52, 0.613, 21.946], [6.525, 8.398, 14.499], [5.558, 9.629, 15.924], [1.27, 0.66, 23.904], [6.525, 5.863, 21.943], [6.526, 3.142, 22.143], [3.021, 9.866, 23.531], [6.046, 6.448, 17.97], [8.681, 5.363, 13.304], [9.706, 4.272, 19.858], [6.237, 4.982, 16.21], [0.953, 7.717, 16.398], [6.228, 3.869, 18.213], [1.496, 2.967, 13.363], [0.468, 4.993, 16.9], [1.608, 1.112, 16.525], [10.257, 4.167, 12.839], [3.834, 6.048, 13.714], [4.202, 6.465, 15.948], [4.639, 8.147, 18.05], [7.606, 4.184, 11.873], [9.206, 10.229, 12.072], [9.784, 6.216, 14.763], [9.668, 7.806, 18.372], [0.34, 2.424, 15.302], [8.016, 8.017, 16.203], [4.537, 1.817, 10.966], [1.06, 9.828, 20.024], [2.077, 9.925, 15.484], [10.089, 7.51, 12.161]]}, "structure_after_r2SCAN": {"cell_angstrom": [10.5, 10.5, 29.0], "elements": "O O O O O O O O O O Si O O Si O Si O Si Si Si O O Si O Si Si O O O O O O O O O Si Si Si Si O O O O Si Si Si Si O O O O O O Si O Si Si Si O Si Si O O O Si O O O O O O O Hf O O Hf O O O Hf Hf O Hf O Hf Hf Hf Hf O Hf O O Hf O O O Hf Hf Hf O O O O O O O O O O O O Hf Hf O Hf Hf O O O Hf O O Hf O O O O O Hf O O O O O O Hf O O Hf O O O O Hf O Ce Ce Ce O O Dy O Ce O Dy O Ce O O O O O O Ce O O O", "tags": "00000010100110011001011100111000000101111111001101010010101110101011111111121122221111221121212211222221111222121122121111112121212212212211222211111111111111111111111", "positions_angstrom": [[5.554, 1.892, 6.016], [6.562, 4.452, 5.508], [10.26, 9.547, 7.454], [0.335, 1.472, 8.572], [4.855, 10.169, 7.381], [3.696, 0.195, 5.04], [1.731, 7.149, 14.274], [0.95, 10.071, 5.127], [1.508, 1.018, 11.941], [6.982, 8.707, 7.482], [5.445, 3.518, 6.31], [4.39, 7.399, 10.93], [6.679, 1.087, 10.806], [2.313, 3.588, 5.944], [0.058, 5.784, 7.719], [4.661, 6.568, 9.527], [5.239, 9.109, 12.65], [0.138, 5.9, 6.105], [1.889, 1.726, 8.176], [4.751, 9.004, 11.138], [4.656, 7.613, 8.286], [1.075, 4.477, 9.797], [0.886, 8.379, 14.811], [7.699, 3.541, 9.438], [2.177, 0.62, 5.5], [10.296, 10.442, 8.782], [9.168, 5.244, 10.082], [3.539, 10.096, 10.863], [0.565, 7.107, 9.771], [8.821, 9.131, 5.423], [3.919, 3.954, 5.853], [5.776, 3.847, 7.9], [0.394, 7.495, 5.755], [2.238, 0.575, 7.109], [6.264, 9.827, 5.24], [8.281, 0.767, 10.796], [7.304, 8.705, 5.868], [1.873, 10.204, 11.14], [0.011, 5.638, 9.302], [-0.336, 9.122, 13.992], [8.813, 10.539, 9.42], [6.052, 5.757, 9.655], [5.735, 9.317, 9.84], [2.405, 4.969, 10.542], [7.601, 5.665, 5.95], [6.919, 4.729, 8.704], [4.112, 2.366, 14.188], [2.592, 1.962, 14.592], [7.612, 5.646, 7.573], [3.401, 5.573, 9.413], [9.173, 5.46, 5.504], [1.686, 8.723, 11.854], [2.057, 3.175, 7.492], [10.387, 9.056, 5.911], [7.745, 8.25, 13.22], [5.102, 0.3, 5.896], [5.599, 0.489, 16.187], [5.566, 8.991, 8.246], [3.173, 3.964, 11.526], [9.152, 8.861, 12.76], [8.612, 3.77, 10.898], [7.103, 7.134, 5.414], [1.9, 4.562, 14.123], [1.957, 2.213, 5.078], [0.856, 7.439, 11.329], [1.336, 4.87, 5.594], [4.515, 3.948, 14.178], [1.885, 6.157, 11.638], [2.249, 1.662, 17.84], [0.962, 9.904, 9.806], [3.007, 1.753, 9.369], [9.081, 2.167, 11.01], [1.93, 5.487, 15.881], [7.193, 0.255, 16.202], [4.05, 1.735, 19.925], [0.528, 7.354, 22.073], [4.004, 6.964, 19.843], [3.146, 4.127, 16.764], [7.528, 5.988, 23.548], [9.278, 4.689, 23.177], [4.03, 2.105, 22.076], [4.03, 5.985, 23.545], [5.438, 5.49, 19.411], [4.473, 1.765, 12.72], [9.118, 3.484, 16.122], [5.567, 0.184, 19.514], [5.776, 9.938, 23.175], [5.781, 4.692, 23.176], [5.161, 1.75, 15.272], [3.898, 2.906, 18.188], [5.777, 8.465, 21.783], [0.56, 1.91, 20.002], [0.527, 2.103, 22.077], [0.752, 7.283, 19.961], [0.527, 8.794, 23.598], [7.526, 0.736, 23.552], [7.831, 9.306, 17.499], [9.376, 0.965, 19.32], [9.276, 9.939, 23.176], [2.279, 3.215, 21.791], [9.278, 3.215, 21.789], [7.525, 8.795, 23.595], [4.032, 3.545, 23.602], [2.074, 6.761, 17.752], [2.078, 9.567, 17.821], [3.629, 4.377, 19.54], [9.722, 10.232, 17.535], [4.025, 0.736, 23.547], [9.278, 8.465, 21.786], [2.278, 8.466, 21.785], [8.204, 4.988, 17.324], [7.528, 7.353, 22.07], [2.045, 5.736, 19.537], [7.516, 4.144, 14.984], [4.027, 7.354, 22.071], [2.279, 4.689, 23.178], [5.896, 9.058, 18.226], [0.529, 5.984, 23.546], [5.096, 1.049, 17.671], [9.01, 6.575, 16.404], [5.827, 6.43, 13.919], [0.485, 4.623, 19.265], [0.425, 8.449, 18.356], [9.34, 2.446, 17.78], [7.529, 3.546, 23.602], [7.652, 10.283, 19.316], [9.275, 5.936, 21.59], [7.839, 2.318, 19.987], [7.528, 2.102, 22.077], [3.86, 9.68, 19.637], [0.527, 3.543, 23.605], [2.27, 0.687, 21.591], [7.382, 5.723, 19.762], [2.278, 5.938, 21.591], [9.274, 0.687, 21.592], [2.152, 0.42, 19.512], [4.028, 8.793, 23.599], [5.775, 0.687, 21.591], [6.113, 8.33, 14.323], [4.966, 9.551, 15.68], [0.525, 0.735, 23.55], [5.78, 5.937, 21.588], [5.781, 3.216, 21.788], [2.276, 9.94, 23.176], [5.382, 6.453, 17.664], [7.999, 5.531, 13.114], [8.914, 4.324, 19.491], [5.545, 4.959, 15.977], [0.212, 7.846, 16.225], [5.662, 3.882, 17.983], [0.911, 2.888, 13.026], [0.009, 4.936, 16.313], [1.188, 0.917, 16.086], [9.654, 4.146, 12.262], [3.512, 5.8, 13.303], [3.822, 6.347, 15.493], [3.966, 8.184, 17.783], [7.218, 4.172, 11.753], [8.823, 10.228, 11.962], [9.265, 6.321, 14.452], [9.004, 7.708, 18.131], [-0.152, 2.311, 14.945], [7.415, 7.862, 15.971], [4.683, 1.983, 10.714], [0.391, 9.923, 19.742], [1.794, 9.666, 15.164], [9.85, 7.609, 11.939]]}, "notes_on_the_results": {"known_limit": "Where our DFT code holds a lanthanide's 4f shell in the core, it uses pslibrary's PAW files with an added f projector. That projector was set by agreement with VASP, so a repeat in VASP isn't wholly independent. "}, "run_times": ["melt and quench of 2 cells with the learned potential PET-MAD, 64 runs (167 atoms): 2,269 to 6,037 s each on 4 vCPUs (AMD EPYC, Intel Xeon).", "r²SCAN relaxation in our DFT code, 127 runs (167 atoms): 453 to 4,989 s each on 16 vCPUs (AMD EPYC, Intel Xeon).", "HSE06 single point in our DFT code, 4 runs (167 atoms): 740 to 1,771 s each on 16 vCPUs (Intel Xeon).", "r²SCAN relaxation in our DFT code, with no result as it passed its time limit: 21,604 s on 16 vCPUs (Intel Xeon)."]}